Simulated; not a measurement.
{"formula": "Sc4Mg3Bi", "space_group": "C2/m", "property": "Bader charges", "method": {"name": "r²SCAN, with Bader's analysis of the density", "program": "our DFT code", "known_error": "In our tests on over 100 crystals, our DFT code's and VASP's mean charges of an element differed by 0.01 e in the median, and by about 0.3 e at most, in perchlorates, where our DFT code's match a calculation with all the electrons."}, "notes": ["Sites are numbered by element in the order of the structure's list, and are given only where an element's atoms differ by 0.05 e or more.", "A Bader charge is not an oxidation state: in a salt it's usually smaller, and in an alloy it also counts how the atoms share the space.", "Our own script averages the atoms' charges, and gives any maximum of the density on a bond between two like atoms of a non-metal or metalloid to those atoms.", "Electrons between the atoms, as in an electride, count as an atom's unless the density has a maximum there.", "The values leave out spin–orbit coupling."], "caution": "The crystal's structure or ground state is in some doubt; see the notes after the results.", "values": {"mean_charges_e": {"Sc": 0.77, "Mg": -0.33, "Bi": -2.12}, "charges_of_unlike_sites_e": {"Sc1": 0.73, "Sc2": 0.82, "Mg1": 0.39, "Mg2": -0.69}, "mean_basin_volumes_Å3": {"Sc": 18.7, "Mg": 23.2, "Bi": 43.4}}, "structure": {"cell": {"a": 10.067, "b": 4.541, "c": 9.256, "beta": 117.59}, "sites": [["Sc", "4i", 0.2484, 0, 0.3787], ["Sc", "4i", 0.2498, 0, 0.8703], ["Mg", "2a", 0, 0, 0], ["Mg", "4i", 0.4974, 0, 0.237], ["Bi", "2c", 0, 0, 0.5]], "relaxed_in": "r²SCAN", "starting_structure": "a calculated one from the Alexandria database"}, "ground_state": {"method": "r²SCAN", "program": "our DFT code", "energy_above_hull_meV_per_atom": 69, "magnetic_order": "antiferromagnetic"}, "notes_on_the_results": {"notes": ["The remaining notes are on the crystal's structure and ground state.", "The crystal's relaxation began in space group R-3m with 8 atoms in the primitive cell, and didn't keep that symmetry.", "Only some starts reach its moments, and DFT often gives such a metal moments that the real one lacks, so this one's may not be real.", "Against the structure on which the magnetic orders were first compared, the lowest one's relaxation strains the crystal by up to 21.6% and shifts atoms by up to 0.07 Å."]}, "run_times": {"this_property": ["Our DFT code, r²SCAN single point with Bader charges (16 atoms, 250 k-points, spin-polarised): 65 s on 16 vCPUs (AMD EPYC)."]}}